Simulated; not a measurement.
{"formula": "K2Dy2NpSe6", "space_group": "C2/m", "property": "refractive index and optical absorption", "method": {"name": "r²SCAN+rVV10 by independent particles, moved to HSE06's gap, without excitons, local fields, phonons or spin–orbit coupling", "program": "Our DFT code (and our DFT code for the ground state's spin–orbit coupling)", "known_error": "We have no test on magnets or with 4f electrons held in the core, and in our tests on 54 other crystals with direct gaps over 1.2 eV, it missed the refractive index measured below the gap by 3% on average."}, "notes": ["Spin–orbit coupling, which is left out, splits a partly filled f shell, and may change the gap and this spectrum markedly.", "The onsets share the error of HSE06's gap. We have no test on such magnets, and in our tests on four magnetic dioxides of actinides HSE06 missed the measured gap by 0.3 eV on average.", "The remaining notes are on the crystal's structure and ground state.", "Dy is calculated as trivalent, with its 4f electrons held in the core, so their moment and levels are left out. Its PAW file is pslibrary's, regenerated with an added f projector that was set by agreement with VASP.", "A partly filled 5f shell has several states in r²SCAN, and a calculation can end in one that is up to 0.1 eV per atom above the lowest, with another gap and another ranking of the magnetic orders.", "The ground state's moments on neptunium are the spins alone, without the orbital moments that spin–orbit coupling brings. The real moments on neptunium, and their order, may be quite different, or they may vanish.", "r²SCAN puts the filled 5f levels of neptunium too high and the empty ones too low, so the real gap may be much wider than r²SCAN's.", "With spin–orbit coupling a gap in r²SCAN+rVV10 is usually too narrow, so it needn't be nearer the real one than the gap without.", "r²SCAN+rVV10 can choose the wrong magnetic order, or give one to a crystal that really has none."], "structure": {"cell": {"a": 7.157, "b": 12.386, "c": 8.037, "beta": 107.44}, "sites": [["K", "4g", 0, 0.1683, 0], ["Dy", "4h", 0, 0.3334, 0.5], ["Np", "2c", 0, 0, 0.5], ["Se", "4i", 0.2613, 0, 0.2962], ["Se", "8j", 0.2338, 0.1651, 0.7041]], "relaxed_in": "r²SCAN+rVV10", "starting_structure": "a calculated one from the Alexandria database"}, "values": {"refractive_index_at_long_wavelengths": 2.25, "electronic_permittivity": 5.07, "refractive_index_at_589_nm": 2.4, "refractive_index_at_589_nm_by_polarisation": {"perpendicular to the ab plane": 2.21, "along a": 2.49, "along b": 2.49}, "birefringence_at_long_wavelengths": 0.2, "birefringence_at_589_nm": 0.279, "abbe_number": null, "onset_of_direct_absorption_at_1_per_μm_eV": 2.72, "onset_above_band_gap_eV": 0.29, "onset_of_direct_absorption_at_10_per_μm_eV": 3.14, "direct_absorption_at_589_nm_per_μm": 0, "efficiency_of_an_ideal_solar_cell_0.5_μm_thick_by_direct_absorption_percent": 8.0}, "ground_state": {"method": "r²SCAN+rVV10", "program": "Our DFT code, and our DFT code for spin–orbit coupling", "energy_above_hull_meV_per_atom": 22, "magnetic_order_without_4f_moments": "antiferromagnetic"}, "notes_on_the_results": {"notes": ["Every transition is moved up by 1.09 eV, which makes the least direct gap 2.56 eV, as in HSE06. The band gap in HSE06 is 2.43 eV, and without phonons nothing is absorbed between the two.", "The transition across r²SCAN+rVV10's least direct gap is forbidden or nearly so: its Kane energy 2|p|²/m is under 0.01 eV. The first transition at that point whose mean Kane energy is 1 eV or more lies 1.01 eV higher.", "Some polarisation reaches 1 per μm at 2.61 eV, and at 2.91 eV all of them do, a spread of 0.30 eV. The first polarisation lies along b and the last nearly perpendicular to the ab plane, 90° apart. In between, the strongest absorption falls back to 1.7 per μm, at 2.70 eV.", "Up to 10 eV, the mean ε₂, smoothed by 0.1 eV, has peaks of 5.9 at 5.0 eV and 7.4 at 8.0 eV.", "The mean index rises by 0.1593 from 656 to 486 nm, for an Abbe number of 8.8, which doesn't count, since the crystal absorbs at or near those wavelengths.", "The mean indices, the absorption, its onsets and the efficiency are from n and k averaged over the three principal polarisations, whose permittivities are the eigenvalues of the complex tensor. The electronic permittivity is the mean of those eigenvalues in the static limit, and so needn't be the mean index squared.", "Sunlight (AM1.5G) offers 7.0 mA/cm² above the band gap of 2.43 eV, of which a film 500 nm thick on a mirror, with no reflection at its front, absorbs 4.1 by direct transitions. With only the radiative loss of a perfect absorber with that gap, a film's efficiency would be 8.0%.", "In a magnet one shift for all transitions is crude, and those within an ion's own shell, which colour many such crystals, are missing. With Np, spin–orbit coupling could lower the edge by anything from almost nothing to about 1.2 eV, and no value from this spectrum is corrected for that. If p, d or f levels of Np form a band edge, spin–orbit coupling mixes them, which can brighten a weak or forbidden transition, though not one that parity forbids, and can shrink the spread between polarisations. The 4f electrons of Dy are held in the core, so every transition from or to them is missing, and the real crystal can absorb light below these onsets. r²SCAN+rVV10 misplaces the f levels of Np, so the transitions from or to them are unreliable.", "The remaining notes are on the crystal's structure and ground state.", "The spins lie 7.2 Å or more apart and hardly couple, so they would be paramagnetic at all but the lowest temperatures.", "The earlier builds can't add it with PAW files that hold 4f electrons in the core. The runs started from the ground state's moments, but not from its filling of the f orbitals, and may have ended in another. The two runs' gaps are 1.36 eV with the coupling and 1.54 eV without it, and the gap that is given adds that change to the ground state's own. The run with the coupling was started afresh, and also from the state without it. The starts ended within 0.1 meV per atom of each other, and the first is given."]}, "run_times": {"this_property": ["Our DFT code, HSE06 single point with band energies, 2 runs (22 atoms, 12 k-points, bands at 6 k-points, spin-polarised): 10 to 17 min each on 32 vCPUs (Intel Xeon).", "Our DFT code, PBEsol+U single point, 2 runs (22 atoms, 4 k-points, spin-polarised): 44 s to 2.2 min each on 4 vCPUs (Intel Xeon).", "Our DFT code, PBEsol+U search for the lowest filling of the orbitals (22 atoms, 4 k-points, spin-polarised, light settings): 3.8 min on 4 vCPUs (Intel Xeon).", "Our DFT code, r²SCAN+rVV10 single point with independent-particle optics, 2 runs (22 atoms, 64 k-points, spin-polarised): 3.9 min (1 k-point for the optics, 79 empty bands) and 76 min (162 empty bands, k·p interpolation between the k-points) on 16 vCPUs (Intel Xeon).", "Together these used 36 vCPU-hours."]}}